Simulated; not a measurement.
{"formula": "La2Au4Al3Si", "space_group": "P-4m2", "property": "electric field gradients and quadrupole couplings", "method": {"name": "r²SCAN", "program": "dft", "known_error": "These runs use's own PAW data, which differ from the ground state's."}, "notes": ["The gradients are for atoms at rest. Vzz is the tensor's principal value of largest size. A coupling is the size of eQVzz/h, for the isotope's tabulated quadrupole moment Q (Stone, IAEA, INDC(NDS)-0833, 2021). A site's number counts its element's sites in the structure's order.", "Spin–orbit coupling is left out, which can move the gradients at and beside Au. In our tests it moved some heavy elements' by next to nothing, and Bi's in Bi₂Se₃ by over half."], "caution": "Some of these results are doubtful; see the notes after them.", "structure": {"cell": {"a": 4.445, "c": 10.358}, "sites": [["La", "2g", 0, 0.5, 0.254], ["Au", "1a", 0, 0, 0], ["Au", "1b", 0.5, 0.5, 0], ["Au", "2g", 0, 0.5, 0.6233], ["Al", "1c", 0.5, 0.5, 0.5], ["Al", "2g", 0, 0.5, 0.8705], ["Si", "1d", 0, 0, 0.5]], "relaxed_in": "r²SCAN", "starting_structure": "a calculated one from the Alexandria database"}, "values": {"sites": {"La": {"Vzz_1e21_V_per_m2": 5.34, "asymmetry": 0.72, "isotope": "139La", "quadrupole_coupling_size_MHz": 26.6, "highest_NQR_line_MHz": 5.39}, "Au1": {"Vzz_1e21_V_per_m2": -15.5, "asymmetry": 0.0, "Vzz_axis": "along c", "isotope": "197Au", "quadrupole_coupling_size_MHz": 205, "highest_NQR_line_MHz": 103}, "Au2": {"Vzz_1e21_V_per_m2": -13.2, "asymmetry": 0.0, "Vzz_axis": "along c", "isotope": "197Au", "quadrupole_coupling_size_MHz": 175, "highest_NQR_line_MHz": 87.3}, "Au3": {"Vzz_1e21_V_per_m2": -4.71, "asymmetry": 0.06, "Vzz_axis": "at right angles to c", "isotope": "197Au", "quadrupole_coupling_size_MHz": 62.4, "highest_NQR_line_MHz": 31.2}, "Al1": {"Vzz_1e21_V_per_m2": -2.22, "asymmetry": 0.0, "isotope": "27Al", "quadrupole_coupling_size_MHz": 7.88, "highest_NQR_line_MHz": 2.36}, "Al2": {"Vzz_1e21_V_per_m2": -0.12, "asymmetry": 0.59, "isotope": "27Al", "quadrupole_coupling_size_MHz": 0.413, "highest_NQR_line_MHz": 0.117}, "Si": {"Vzz_1e21_V_per_m2": -2.25, "asymmetry": 0.0}}}, "ground_state": {"method": "r²SCAN", "program": "dft", "energy_above_hull_meV_per_atom": 40, "magnetic_order": "none"}, "notes_on_the_results": {"notes": ["At Au3, a coarser mesh of k-points changes the gradient by 7%.", "By Löwdin's projections in the DFT code, Au1's d orbitals hold 9.58 electrons, and dxy + dx²−y² − (dxz + dyz)/2 − dz² is +0.02, with z along the axis of Vzz; Au2's d orbitals hold 9.59 electrons, and dxy + dx²−y² − (dxz + dyz)/2 − dz² is +0.02, with z along the axis of Vzz; Au3's d orbitals hold 9.49 electrons, and dxy + dx²−y² − (dxz + dyz)/2 − dz² is 0.00, with z along the axis of Vzz. These counts move charge from anions to cations, so they compare only between sites with like neighbours, and to about 0.03 electron. A positive imbalance makes Vzz more positive, but uneven p orbitals, which aren't counted, often outweigh it.", "The gradient at Au1, Au2 and Au3 is less sure than the known error says. Those of linear gold(I) were 11 to 38% too small, and those of square-planar gold(III) up to 1.9 mm/s off, most of all where the measured one is near zero.", "At La, Al1, Al2 and Si, a coarser mesh of k-points may change the gradient by up to a quarter, or by 0.04 × 10²¹ V/m² where it is small."]}, "run_times": {"this_property": ["r²SCAN single point with electric field gradients (10 atoms, 1,960 k-points): 2.3 min on 4 vCPUs (Intel Xeon).", "r²SCAN single point with electric field gradients on a coarser k-mesh as a check (10 atoms, 968 k-points): 68 s on 4 vCPUs (Intel Xeon).", "r²SCAN single point (10 atoms, 432 k-points): 39 s on 4 vCPUs (AMD EPYC).", "Together these used 16 vCPU-minutes."]}}